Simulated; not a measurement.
{"material": "YAs on GaN(0001)", "family": "contacts to nitride semiconductors", "design": {"semiconductor": "GaN", "face": "(0001)", "contact": "YAs"}, "name": "YAs on GaN(0001)", "semiconductor": "GaN", "semiconductor_face": "(0001)", "contact": "YAs", "contact_structure": "rock salt", "contact_space_group": "Fm-3m", "spin": "none, so any magnetic order is left out", "terminating_element": null, "segregated_element": null, "method": "Periodic cells of alternating semiconductor and contact, each with two interfaces and its own orientation of the contact, which takes the strain. The learned potential PET-MAD chose each cell's endings and arrangement. Our DFT code then relaxed all but the semiconductor's middle in r²SCAN (PAW, 480 eV). A barrier joins r²SCAN's Fermi level to the bulk's HSE06 band edges through the electrostatic potential in that middle, with spin–orbit coupling in the valence edge. It is the named face's, and the interface energy is the mean of that face's and the opposite one's. The interface energy is against the bulk semiconductor and the strained contact, whose strain energy is the learned potential's, at the chemical potentials given, which are in the middle of any range that is left free, and against the pure element for any added atoms. That with no reservoir has each cell at the potentials that favour it least, of those that the two crystals allow. A relaxation has settled once its forces are under 0.12 eV/Å and the next step promises under 0.03 eV, or once they are under 0.35 eV/Å and two steps have gained under 0.03 eV.", "check_against_measurements": {"summary": "This method failed its comparison with measurements on such contacts. Against published electron barriers of 13 contacts on GaN and AlN, it was 1.16 eV off (root mean square), though studies of n-type and p-type layers differ by more than that among themselves. Within one study, the difference between two contacts was 1.00 eV off, which is worse than the 0.42 eV of predicting none. AlGaN₂, BN, most compounds and interface energies are unchecked. That comparison came before the search was made to favour stoichiometric faces, and a rerun of most of its cases was still worse than predicting none. The calculated gaps of GaN and AlN are 3.15 and 5.61 eV, against a measured 3.43 (Liu et al., MRS Proceedings) and 6.02 (Physical Review B 82, 075208, 2010). So these values are this method's, and aren't known to be a real contact's.", "properties": {}}, "notes": ["with one cell, the barrier is that of the arrangement found, and another search could give a different one", "on this polar face the barrier is rough, as the potential's slope in the semiconductor's middle is followed in a straight line to the face", "arsenic's chemical potential is against its layers as r²SCAN relaxed them, which lie much further apart than in grey arsenic", "every interface is clean and at 0 K; the search lets the outer 3 to 4 Å of each crystal mix, which for a reactive metal can take up most or all of the contact, as that may be only 11 Å thick", "the search is short and can miss the lowest arrangement, and the barriers have no image lowering or band bending", "the k-mesh is shifted to leave out the zone's centre, so states at a band's very edge aren't sampled; a negative barrier means that the Fermi level lies in the band, and its size is rough", "VASP supplied the band edges' small steps from the k-mesh to the true extrema, and the spin–orbit shift", "in choosing the cells, any more or less N than a stoichiometric face has was priced at whichever end of the semiconductor's range of chemical potentials favours it least", "the search could add or remove outer atoms, so the element that meets the contact needn't be the one that usually ends this face"], "caution": "Some of these results are doubtful; see the notes after them.", "electron_barrier_eV": -0.08, "hole_barrier_eV": 3.23, "hse06_band_gap_eV": 3.15, "interface_energy_J_per_m2": 1.53, "interface_energy_with_no_reservoir_J_per_m2": 2.65, "values_are": "means over the cells", "cells_without_a_result": 0, "barrier_standard_error_eV": 0.27, "barrier_standard_error_is": "from the 0.27 eV by which such a contact's cells usually scatter", "chemical_potentials_against_the_elements_eV": {"Ga": -0.65, "N": -0.65, "Y": -1.83, "As": -1.83}, "cells": [{"contact_face": "(111)", "contact_strains_percent": [2.4, 2.4], "area_angstrom2": 61.6, "formula": "As16Ga61N63Y20", "electron_barrier_eV": -0.08, "hole_barrier_eV": 3.23, "interface_energy_J_per_m2": 1.53, "rough_electron_barrier_at_the_opposite_face_eV": 1.0, "depth_of_the_deepest_atom_whose_bonding_differs_from_the_bulks_angstrom": 5.4, "k_mesh": [4, 4, 1], "largest_force_eV_per_angstrom": 0.119, "relaxation_settled": true, "thickest_mixed_layer_angstrom": 0.0, "contact_atoms": 36, "contact_atoms_over_3.6_angstrom_from_the_semiconductors": 25, "structure_from_the_learned_potential": {"lattice_angstrom": [[-1.594, 8.284, 0.0], [-6.377, -5.523, 0.0], [-1.284, -4.949, 38.41]], "species": ["As", "As", "As", "As", "Y", "Y", "Y", "Y", "N", "N", "N", "N", "N", "N", "N", "Ga", "Ga", "Ga", "Ga", "Ga", "Ga", "Ga", "N", "N", "N", "N", "N", "N", "N", "Ga", "Ga", "Ga", "Ga", "Ga", "Ga", "Ga", "N", "N", "N", "N", "N", "N", "N", "Ga", "Ga", "Ga", "Ga", "Ga", "Ga", "Ga", "N", "N", "N", "N", "N", "N", "N", "Ga", "Ga", "Ga", "Ga", "Ga", "Ga", "Ga", "N", "N", "N", "N", "N", "N", "N", "Ga", "Ga", "Ga", "Ga", "Ga", "Ga", "Ga", "N", "N", "N", "N", "N", "N", "N", "Ga", "Ga", "Ga", "Ga", "Ga", "Ga", "Ga", "N", "N", "N", "N", "N", "N", "N", "Ga", "Ga", "Ga", "Ga", "Ga", "Ga", "Ga", "Ga", "Ga", "Ga", "N", "N", "N", "N", "N", "N", "Ga", "N", "Ga", "Ga", "Ga", "Ga", "Ga", "Ga", "Ga", "N", "Ga", "N", "N", "N", "N", "N", "N", "Y", "Y", "Y", "Y", "As", "As", "As", "As", "Y", "Y", "Y", "Y", "As", "As", "As", "As", "Y", "Y", "Y", "Y", "As", "As", "As", "As", "Y", "Y", "Y", "Y"], "cartesian_positions_angstrom": [[-5.551, 3.275, -14.255], [-4.763, -0.93, -14.259], [-2.321, 5.914, -14.25], [-1.642, 1.802, -14.247], [-7.954, 2.738, -12.882], [-3.168, -2.671, -12.554], [-4.074, 1.327, -12.549], [-7.056, -1.465, -12.542], [-6.412, -0.03, -10.826], [-4.737, -2.78, -10.828], [-3.191, 0.051, -10.819], [-4.721, 2.683, -10.731], [-3.287, 5.513, -10.726], [-1.551, 2.851, -10.725], [-7.967, 2.76, -10.682], [-4.777, -0.92, -10.106], [-6.358, 1.802, -10.086], [-1.632, -0.911, -10.086], [-6.346, -3.652, -10.084], [-1.685, 4.676, -9.97], [-4.796, 4.487, -9.965], [-3.077, 1.889, -9.965], [-4.78, -0.92, -8.152], [-6.368, 1.83, -8.131], [-6.366, -3.671, -8.13], [-1.604, -0.918, -8.13], [-1.605, 4.623, -8.063], [-4.791, 4.582, -8.06], [-3.163, 1.844, -8.06], [-7.968, 2.762, -7.493], [-6.364, 0.005, -7.461], [-3.187, -0.01, -7.46], [-4.79, -2.753, -7.459], [-3.203, 5.542, -7.438], [-1.567, 2.769, -7.437], [-4.787, 2.739, -7.436], [-4.783, -2.757, -5.514], [-6.372, 0.0, -5.515], [-3.19, -0.003, -5.515], [-4.783, 2.757, -5.499], [0.001, 0.0, -5.532], [-1.588, 2.763, -5.5], [-3.19, 5.527, -5.5], [-6.372, -3.686, -4.867], [-1.591, 4.606, -4.866], [-4.781, -0.919, -4.864], [-6.381, 1.841, -4.867], [-1.591, -0.914, -4.867], [-3.185, 1.839, -4.866], [-4.784, 4.603, -4.866], [-6.377, -3.682, -2.917], [-1.594, 4.602, -2.917], [-4.783, -0.92, -2.917], [-6.377, 1.841, -2.917], [-1.594, -0.92, -2.917], [-3.188, 1.841, -2.917], [-4.783, 4.602, -2.917], [-4.783, -2.761, -2.277], [-6.377, 0.0, -2.277], [-3.188, 0.0, -2.277], [-4.783, 2.761, -2.277], [0.0, 0.0, -2.277], [-1.594, 2.761, -2.277], [-3.188, 5.522, -2.277], [-4.783, -2.761, -0.32], [-6.377, 0.0, -0.32], [-3.188, 0.0, -0.32], [-4.783, 2.761, -0.32], [0.0, 0.0, -0.32], [-1.594, 2.761, -0.32], [-3.188, 5.522, -0.32], [-6.377, -3.682, 0.32], [-1.594, 4.602, 0.32], [-4.783, -0.92, 0.32], [-6.377, 1.841, 0.32], [-1.594, -0.92, 0.32], [-3.188, 1.841, 0.32], [-4.783, 4.602, 0.32], [-6.377, -3.682, 2.277], [-1.594, 4.602, 2.277], [-4.783, -0.92, 2.277], [-6.377, 1.841, 2.277], [-1.594, -0.92, 2.277], [-3.188, 1.841, 2.277], [-4.783, 4.602, 2.277], [-4.783, -2.761, 2.917], [-6.377, 0.0, 2.917], [-3.188, 0.0, 2.917], [-4.783, 2.761, 2.917], [0.0, 0.0, 2.917], [-1.594, 2.761, 2.917], [-3.188, 5.522, 2.917], [-4.809, -2.807, 4.929], [-6.376, 0.042, 5.007], [-3.236, -0.035, 4.93], [-4.706, 2.772, 4.766], [-0.032, 0.017, 4.945], [-1.601, 2.742, 4.971], [-3.161, 5.58, 4.841], [-6.384, -3.698, 5.668], [-1.618, 4.602, 5.281], [-4.808, -0.998, 5.581], [-6.316, 1.998, 5.513], [-1.628, -0.896, 5.575], [-3.236, 1.807, 5.552], [-4.753, 4.57, 5.531], [-6.637, -0.097, 7.934], [-3.742, 5.274, 7.672], [-5.26, 2.783, 7.677], [-6.615, -3.775, 7.694], [-5.052, -1.081, 7.62], [-3.493, 1.777, 7.532], [-1.923, 4.533, 8.127], [-1.878, -1.022, 7.606], [-6.633, 1.662, 8.541], [-1.92, 2.562, 8.303], [-5.138, 4.447, 8.704], [-3.524, -0.049, 8.22], [-0.341, -0.086, 8.385], [-5.197, -2.808, 8.661], [-1.971, 4.563, 10.187], [-2.034, -1.04, 10.563], [-6.731, 1.683, 10.483], [-3.556, 1.722, 10.897], [-2.038, 2.652, 10.32], [-5.124, 4.502, 10.591], [-3.61, -0.068, 10.228], [-2.037, 8.188, 10.405], [-5.221, -2.826, 10.713], [-5.192, 2.638, 11.151], [-3.502, 5.443, 11.004], [-6.944, -0.073, 11.168], [-6.91, -3.834, 11.773], [-5.036, -0.945, 11.924], [-2.095, 5.622, 12.92], [-5.239, 2.866, 13.331], [-3.46, 0.912, 13.9], [-6.837, -1.801, 14.189], [-7.76, 2.456, 14.251], [-4.505, 5.251, 14.381], [-2.102, -0.791, 15.91], [-5.297, -3.524, 15.936], [-2.8, 3.32, 15.925], [-6.066, 0.48, 15.915], [-1.282, 1.481, 17.556], [-4.465, -1.261, 17.552], [-2.056, 5.626, 17.538], [-5.25, 2.833, 17.482], [-4.452, 5.15, 19.196], [-7.633, 2.393, 19.182], [-3.673, 1.029, 19.195], [-6.853, -1.74, 19.212], [-2.068, -0.819, 20.847], [-5.245, -3.586, 20.851], [-2.865, 3.322, 20.858], [-6.056, 0.555, 20.862], [-5.261, 2.84, 22.466], [-2.078, 5.641, 22.471], [-4.451, -1.285, 22.502], [-1.249, 1.473, 22.47]]}, "structure_relaxed_in_r2scan": {"lattice_angstrom": [[-1.594, 8.284, 0.0], [-6.377, -5.523, 0.0], [-1.279, -4.994, 38.361]], "species": ["As", "As", "As", "As", "Y", "Y", "Y", "Y", "N", "N", "N", "N", "N", "N", "N", "Ga", "Ga", "Ga", "Ga", "Ga", "Ga", "Ga", "N", "N", "N", "N", "N", "N", "N", "Ga", "Ga", "Ga", "Ga", "Ga", "Ga", "Ga", "N", "N", "N", "N", "N", "N", "N", "Ga", "Ga", "Ga", "Ga", "Ga", "Ga", "Ga", "N", "N", "N", "N", "N", "N", "N", "Ga", "Ga", "Ga", "Ga", "Ga", "Ga", "Ga", "N", "N", "N", "N", "N", "N", "N", "Ga", "Ga", "Ga", "Ga", "Ga", "Ga", "Ga", "N", "N", "N", "N", "N", "N", "N", "Ga", "Ga", "Ga", "Ga", "Ga", "Ga", "Ga", "N", "N", "N", "N", "N", "N", "N", "Ga", "Ga", "Ga", "Ga", "Ga", "Ga", "Ga", "Ga", "Ga", "Ga", "N", "N", "N", "N", "N", "N", "Ga", "N", "Ga", "Ga", "Ga", "Ga", "Ga", "Ga", "Ga", "N", "Ga", "N", "N", "N", "N", "N", "N", "Y", "Y", "Y", "Y", "As", "As", "As", "As", "Y", "Y", "Y", "Y", "As", "As", "As", "As", "Y", "Y", "Y", "Y", "As", "As", "As", "As", "Y", "Y", "Y", "Y"], "cartesian_positions_angstrom": [[-5.552, 3.254, -14.231], [-4.769, -0.936, -14.214], [-2.342, 5.915, -14.217], [-1.636, 1.81, -14.221], [-7.959, 2.741, -12.888], [-3.174, -2.707, -12.589], [-4.04, 1.343, -12.588], [-7.092, -1.439, -12.585], [-6.42, -0.034, -10.79], [-4.731, -2.785, -10.789], [-3.195, 0.057, -10.784], [-4.72, 2.687, -10.705], [-3.289, 5.509, -10.698], [-1.558, 2.851, -10.703], [-7.97, 2.759, -10.67], [-4.781, -0.922, -10.124], [-6.357, 1.804, -10.099], [-1.636, -0.917, -10.097], [-6.354, -3.65, -10.098], [-1.683, 4.669, -9.975], [-4.798, 4.494, -9.967], [-3.088, 1.885, -9.97], [-4.783, -0.921, -8.132], [-6.371, 1.83, -8.114], [-6.371, -3.673, -8.114], [-1.605, -0.919, -8.112], [-1.607, 4.62, -8.049], [-4.793, 4.581, -8.043], [-3.166, 1.843, -8.045], [-7.971, 2.761, -7.502], [-6.366, 0.004, -7.47], [-3.19, -0.012, -7.469], [-4.793, -2.754, -7.468], [-3.204, 5.54, -7.446], [-1.57, 2.767, -7.446], [-4.79, 2.738, -7.444], [-4.785, -2.758, -5.506], [-6.373, -0.0, -5.508], [-3.191, -0.004, -5.507], [-4.784, 2.756, -5.492], [0.0, -0.0, -5.524], [-1.589, 2.762, -5.493], [-3.192, 5.526, -5.493], [-6.373, -3.686, -4.876], [-1.592, 4.605, -4.875], [-4.783, -0.92, -4.873], [-6.383, 1.839, -4.876], [-1.592, -0.915, -4.876], [-3.186, 1.838, -4.875], [-4.786, 4.602, -4.875], [-6.377, -3.682, -2.917], [-1.594, 4.602, -2.917], [-4.783, -0.92, -2.917], [-6.377, 1.841, -2.917], [-1.594, -0.92, -2.917], [-3.188, 1.841, -2.917], [-4.783, 4.602, -2.917], [-4.783, -2.761, -2.277], [-6.377, 0.0, -2.277], [-3.188, 0.0, -2.277], [-4.783, 2.761, -2.277], [0.0, 0.0, -2.277], [-1.594, 2.761, -2.277], [-3.188, 5.522, -2.277], [-4.783, -2.761, -0.32], [-6.377, 0.0, -0.32], [-3.188, 0.0, -0.32], [-4.783, 2.761, -0.32], [0.0, 0.0, -0.32], [-1.594, 2.761, -0.32], [-3.188, 5.522, -0.32], [-6.377, -3.682, 0.32], [-1.594, 4.602, 0.32], [-4.783, -0.92, 0.32], [-6.377, 1.841, 0.32], [-1.594, -0.92, 0.32], [-3.188, 1.841, 0.32], [-4.783, 4.602, 0.32], [-6.377, -3.682, 2.277], [-1.594, 4.602, 2.277], [-4.783, -0.92, 2.277], [-6.377, 1.841, 2.277], [-1.594, -0.92, 2.277], [-3.188, 1.841, 2.277], [-4.783, 4.602, 2.277], [-4.783, -2.761, 2.917], [-6.377, 0.0, 2.917], [-3.188, 0.0, 2.917], [-4.783, 2.761, 2.917], [0.0, 0.0, 2.917], [-1.594, 2.761, 2.917], [-3.188, 5.522, 2.917], [-4.805, -2.817, 4.912], [-6.362, 0.032, 4.947], [-3.239, -0.041, 4.919], [-4.704, 2.796, 4.769], [-0.032, 0.017, 4.909], [-1.604, 2.741, 4.956], [-3.125, 5.598, 4.798], [-6.389, -3.717, 5.667], [-1.604, 4.607, 5.265], [-4.822, -1.009, 5.58], [-6.315, 1.996, 5.576], [-1.621, -0.902, 5.577], [-3.252, 1.806, 5.556], [-4.707, 4.604, 5.528], [-6.642, -0.168, 8.025], [-3.746, 5.204, 7.658], [-5.311, 2.624, 7.733], [-6.635, -3.846, 7.685], [-5.068, -1.129, 7.594], [-3.498, 1.71, 7.52], [-1.926, 4.46, 8.148], [-1.873, -1.061, 7.588], [-6.661, 1.573, 8.655], [-1.935, 2.491, 8.333], [-5.161, 4.348, 8.665], [-3.525, -0.115, 8.221], [-0.345, -0.152, 8.43], [-5.209, -2.88, 8.64], [-2.018, 4.49, 10.217], [-2.076, -1.115, 10.58], [-6.789, 1.619, 10.576], [-3.583, 1.624, 10.959], [-2.084, 2.577, 10.311], [-5.167, 4.417, 10.572], [-3.645, -0.146, 10.194], [-2.097, 8.133, 10.433], [-5.266, -2.9, 10.67], [-5.226, 2.574, 11.165], [-3.548, 5.368, 11.009], [-6.979, -0.169, 11.189], [-6.953, -3.882, 11.804], [-5.057, -1.033, 11.917], [-2.1, 5.562, 12.968], [-5.218, 2.819, 13.335], [-3.352, 0.888, 13.723], [-6.808, -1.829, 14.192], [-7.735, 2.414, 14.234], [-4.524, 5.228, 14.349], [-2.092, -0.828, 15.904], [-5.294, -3.573, 15.968], [-2.777, 3.274, 15.94], [-6.085, 0.431, 15.953], [-1.278, 1.433, 17.534], [-4.454, -1.303, 17.533], [-2.065, 5.586, 17.516], [-5.235, 2.783, 17.45], [-4.449, 5.105, 19.169], [-7.636, 2.348, 19.169], [-3.665, 0.98, 19.181], [-6.848, -1.783, 19.2], [-2.062, -0.865, 20.812], [-5.244, -3.633, 20.812], [-2.864, 3.276, 20.826], [-6.049, 0.512, 20.83], [-5.258, 2.806, 22.412], [-2.073, 5.597, 22.415], [-4.449, -1.327, 22.431], [-1.246, 1.433, 22.413]]}}], "notes_on_the_results": {"notes": ["at electron barriers under 0.29 eV the Fermi level is inside r²SCAN's own conduction band, whose electrons may hold the barrier up", "the search could add or remove atoms at the chemical potentials given, as if from a reservoir, and the interface energy includes what that gained; had the two crystals been their only source, with pure elements left over, the same cells would give 2.65 J/m², or less if those elements reacted in turn"]}, "run_times": ["structure search with the learned potential PET-MAD (160 atoms): 1,048 s on 16 vCPUs (AMD EPYC).", "r²SCAN relaxation in our DFT code (160 atoms): 312 s on 16 vCPUs (Intel Xeon).", "r²SCAN single point in our DFT code (160 atoms): 1,065 s on 16 vCPUs (AMD EPYC)."]}